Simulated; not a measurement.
{"formula": "YCu3(OH)6Cl3", "space_group": "P-3m1", "property": "orbital make-up of the electronic states", "method": {"name": "r²SCAN+U (U = 3 eV on Cu), with Löwdin's projections of the states", "program": "our DFT code", "known_error": "In our tests on eleven compounds of Cr to Ni, VASP's U, which acts on other orbitals than our DFT code's, gave the d states 1 to 9 points more of the valence edge, in one made the lowest empty state another band's, and moved the d states' centre up by up to 0.4 eV and the anion's p down by up to 0.6 in the five where those were compared, while another choice of orbitals often changes a share by 10 to 60% of itself."}, "notes": ["Our DFT code projects the states on free atoms' orbitals, made orthogonal by Löwdin's method, and our own script averages over energy, so counts and shares are approximate.", "A shell's centre is the mean energy of the middle 80% of its filled states, over all its element's atoms, and its marks are the means around their 10% and 90% points. Its count includes its share of the bonds, so a formally empty shell has one too.", "What a shell has below the lowest energy that is counted, as in the 2s bands of N, O and F, is left out, so its count can be short.", "Energies are from the valence-band top, and states are counted down to −12 eV. A shell may have gaps between its marks, so its centre is a mean and needn't be a level. Weight in a distant band can pull a mark far out, and the centre too.", "The U lowers the filled states of the shell that it acts on and raises the empty ones, so these figures depend on its size.", "The shares of the highest filled and the lowest empty state are means over any states that are degenerate with them. Those within 0.3 eV can differ, since a flatter band nearby can outweigh that state.", "The rest of the states lies in shells that aren't named, such as most elements' outer s, or in no orbital, as between the atoms. Most metals' empty p shells aren't projected on, so their neighbours' counts and shares take in part of that weight.", "The d shell of Y is wide enough to take in part of the neighbours' states, so its weight in the filled states can be too high.", "The remaining notes are on the crystal's structure and ground state.", "In our tests on ten oxides and oxychlorides of divalent Cu, the gap in r²SCAN with a U missed measured ones by 0.4 eV on average, and was from 1.0 too narrow to 0.4 too wide.", "r²SCAN+U can choose the wrong magnetic order, or give one to a crystal that really has none."], "caution": "The crystal's structure or ground state is in some doubt; see the notes after the results.", "values": {"filled_shells": {"Y 4d": {"electrons_per_atom": 1.1, "centre_eV": -3.55, "lower_mark_eV": -6.6, "upper_mark_eV": -1.2}, "Cu 3d": {"electrons_per_atom": 9.2, "centre_eV": -3.16, "lower_mark_eV": -5.5, "upper_mark_eV": -1.5}, "O 2p": {"electrons_per_atom": 5.1, "centre_eV": -3.82, "lower_mark_eV": -6.7, "upper_mark_eV": -0.9}, "H 1s": {"electrons_per_atom": 0.3, "centre_eV": -6.04, "lower_mark_eV": -7.0, "upper_mark_eV": -2.6}, "Cl 3p": {"electrons_per_atom": 5.7, "centre_eV": -1.01, "lower_mark_eV": -2.7, "upper_mark_eV": -0.1}}, "shares_within_0.3_eV_of_the_valence_band_top_percent": {"Cl 3p": 55, "O 2p": 24, "Cu 3d": 18, "the rest": 2}, "shares_within_0.3_eV_of_the_conduction_band_bottom_percent": {"Cu 3d": 70, "O 2p": 23, "Cl 3p": 1, "the rest": 5}, "shares_of_the_highest_filled_state_percent": {"Cl 3p": 66, "Cu 3d": 17, "O 2p": 15, "Y 4d": 1, "the rest": 1}, "shares_of_the_lowest_empty_state_percent": {"Cu 3d": 72, "O 2p": 19, "Y 4d": 1, "Cl 3p": 1, "the rest": 6}}, "structure": {"cell": {"a": 6.767, "c": 5.597}, "sites": [["Y", "1a", 0, 0, 0], ["Cu", "3e", 0.5, 0, 0], ["O", "6i", 0.191, 0.809, 0.1335], ["H", "6i", 0.2058, 0.7942, 0.3048], ["Cl", "1b", 0, 0, 0.5], ["Cl", "2d", "1/3", "2/3", 0.6342]], "relaxed_in": "r²SCAN+U (U = 3 eV on Cu)", "starting_structure": "a calculated one from the Open Quantum Materials Database"}, "ground_state": {"method": "r²SCAN+U", "program": "our DFT code", "energy_above_hull_meV_per_atom": 0, "magnetic_order": "antiferromagnetic", "kind_of_order_is_decided_in_this_method": false}, "notes_on_the_results": {"notes": ["The remaining notes are on the crystal's structure and ground state.", "The magnetic order is undecided, since the lowest states are too close to rank with confidence.", "The gap depends on the order: in r²SCAN+U and on the same k-points, another state, with a net moment of 1.0 μB per formula unit, has a gap that is 0.14 eV narrower.", "In its magnetic order, a distortion shifts atoms by up to 0.02 Å, which is averaged out in the structure that is given.", "The electrons with a U may settle in several states, and this is the lowest that a search found in this cell."]}, "run_times": {"this_property": ["Our DFT code, r²SCAN+U single point with density of states (38 atoms, 5×5×5 k-mesh, 10×10×10 k-mesh for the density of states, spin-polarised): 5.3 min on 16 vCPUs (AMD EPYC)."]}}